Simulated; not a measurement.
{"formula": "KGa(CO3)2", "space_group": "R-3", "property": "spin–orbit splittings at the band edges", "method": {"name": "r²SCAN with spin–orbit coupling", "program": "dft", "known_error": "In our tests on 11 semiconductors with no atom heavier than tellurium, r²SCAN's split-off energies were typically 5% under the measured ones (in Carrier and Wei, arXiv:cond-mat/0403409), while its gaps are usually too narrow, and its spin splittings have had only one test against measurement (Sakano et al., arXiv:1205.3005)."}, "notes": ["The bands, and so the gap, were made self-consistent with spin–orbit coupling, with no atom moved.", "The crystal has an inversion, which with time reversal keeps every level twofold, so no band's spins are split.", "Coordinates of k are in the reciprocal axes of the conventional cell.", "The remaining notes are on the crystal's structure and ground state.", "The gap in r²SCAN is typically 20 to 30% too narrow, by our tests."], "structure": {"cell": {"a": 4.748, "c": 18.24}, "sites": [["K", "3a", 0, 0, 0], ["Ga", "3b", 0, 0, 0.5], ["C", "6c", 0, 0, 0.2268], ["O", "18f", 0.0419, 0.4238, 0.8958]], "relaxed_in": "r²SCAN", "starting_structure": "a guess, made by putting other elements into another crystal's structure, and relaxing or resizing it with learned potentials"}, "values": {"r²SCAN_gap_without_the_coupling_eV": 4.62, "r²SCAN_gap_with_the_coupling_eV": 4.62, "valence_top_at": "zone-boundary point k = (0.5, 0, 0.5)", "conduction_bottom_at": "zone-boundary point k = (0, 0, 1.5)", "valence_spin_splitting_meV": 0, "valence_spin_splitting_coefficient_α_eV_Å": 0, "conduction_spin_splitting_meV": 0, "conduction_spin_splitting_coefficient_α_eV_Å": 0}, "ground_state": {"method": "r²SCAN", "program": "dft", "energy_above_hull_meV_per_atom": 0, "magnetic_order": "none"}, "notes_on_the_results": {"notes": ["Without the coupling, neither edge is a threefold level that lies clear of the other bands, so no split-off energy is given."]}, "run_times": {"this_property": ["r²SCAN+SOC single point with band energies (10 atoms, 81 k-points, with a search for the band edges over many further k-points): 7 s on 16 vCPUs (AMD EPYC)."]}}